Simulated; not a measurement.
{"formula": "CaMgIrGe2", "space_group": "I-4m2", "property": "Bader charges", "method": {"name": "r²SCAN, with Bader's analysis of the density", "program": "our DFT code", "known_error": "In our tests on over 100 crystals, our DFT code's and VASP's mean charges of an element differed by 0.01 e in the median, and by about 0.3 e at most, in perchlorates, where our DFT code's match a calculation with all the electrons."}, "notes": ["A Bader charge is not an oxidation state: in a salt it's usually smaller, and in an alloy it also counts how the atoms share the space.", "Our own script averages the atoms' charges, and gives any maximum of the density on a bond between two like atoms of a non-metal or metalloid to those atoms.", "Electrons between the atoms, as in an electride, count as an atom's unless the density has a maximum there.", "The values leave out spin–orbit coupling."], "values": {"mean_charges_e": {"Ca": 1.4, "Mg": 1.6, "Ir": -1.39, "Ge": -0.81}, "mean_basin_volumes_Å3": {"Ca": 13.8, "Mg": 5.5, "Ir": 27.5, "Ge": 23.9}}, "structure": {"cell": {"a": 4.114, "c": 11.161}, "sites": [["Ca", "2a", 0, 0, 0], ["Mg", "2c", 0, 0.5, 0.25], ["Ir", "2d", 0, 0.5, 0.75], ["Ge", "4e", 0, 0, 0.3868]], "relaxed_in": "r²SCAN", "starting_structure": "a calculated one from the Alexandria database"}, "ground_state": {"method": "r²SCAN", "program": "our DFT code", "energy_above_hull_meV_per_atom": 93, "magnetic_order": "none"}, "run_times": {"this_property": ["Our DFT code, r²SCAN single point with Bader charges (5 atoms, 864 k-points): 27 s on 4 vCPUs (Intel Xeon)."]}}